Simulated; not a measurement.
{"formula": "EuTe", "space_group": "Fm-3m", "property": "relaxed structure and ground state", "method": {"name": "rev-vdW-DF2", "program": "VASP 6.6.1", "in_general": "The crystal is relaxed with density functional theory in VASP, a plane-wave PAW code, using rev-vdW-DF2, a nonlocal van der Waals functional, with spin. DFT starts from a learned potential's guess (PET-MAD or PET-OMat) where that lies near the starting structure, and from the starting structure too where the guess goes far. A few collinear magnetic orders are tried wherever a moment survives, and the relaxation keeps the starting symmetry unless such an order lowers it. All this is at 0 K, for perfectly ordered crystals, without zero-point energy, spin–orbit coupling or a Hubbard U. VASP gives the energies, forces and stresses, and our own optimiser moves the atoms and the cell, with the stress corrected for the finite cutoff.", "caveats": ["The ground state's runs didn't search the filling of the open d or f shell, so a state of lower energy, perhaps with a gap, may have been missed."]}, "caution": "Some of these results are doubtful; see the notes after them.", "structure": {"cell": {"a": 6.464}, "sites": [["Eu", "4a", 0, 0, 0], ["Te", "4b", 0.5, 0.5, 0.5]], "relaxed_in": "rev-vdW-DF2", "starting_structure": "a measured one from the Crystallography Open Database", "before_relaxation": {"space_group": "Fm-3m", "cell": {"a": 6.572}, "sites": [["Eu", "4a", 0, 0, 0], ["Te", "4b", 0.5, 0.5, 0.5]]}}, "values": {"volume_Å3_per_atom": 33.76, "density_g_per_cm3": 6.88, "formation_energy_eV_per_atom": -1.718, "band_gap_eV": 0.0, "magnetic_order": "ferromagnetic", "net_spin_moment_μB_per_formula_unit": 6.99, "largest_atomic_spin_moment_μB": 6.82}, "measured": ["Measured at an unlisted temperature: a = 6.572 Å (Klemm and Senff, Zeitschrift für anorganische und allgemeine Chemie, 1939; COD 1010578). Cells that old were often given in kX units, and so may be 0.2% too short. The relaxed volume is 4.8% smaller."], "notes_on_the_results": {"notes": ["Relaxed EuTe: space group Fm-3m, 2 atoms in the primitive cell, 33.76 Å³ per atom, 6.88 g/cm³", "Neighbours: Eu has 6 Te at 3.23 Å [EuTe₆ octahedron]. Te has 6 Eu at 3.23 Å.", "Formation energy: −1.718 eV per atom, from bcc Eu (space group Im-3m, antiferromagnetic in rev-vdW-DF2) and trigonal Te (space group P3_121).", "Magnetism: ferromagnetic, with a net moment of 6.99 μB per formula unit (μ₀M = 1.206 T). The pairs that Te bridges at over 140° are Eu–Te–Eu at 6.46 Å (180°). The moments within atomic spheres, whose radii are about 0.4 of each atom's shortest bond and so grow with it, are Eu 6.82, Te −0.06 μB.", "This is the lowest state found from five collinear starts. On the structure relaxed from parallel spins, rougher runs with fewer k-points give the states these energies in meV per Eu, by the share of Eu–Eu pairs that are opposed: parallel, 0; 1/4 at 4.57 Å and half at 6.46 Å, +9.7; 2/3 at 4.57 Å and none at 6.46 Å, +18.3; half at 4.57 Å and all at 6.46 Å, +18.6. With each relaxed and with the full k-points, the best other state of short period lies 17.9 meV per Eu higher. An order that turns over less often, as with two layers up and two down, or unevenly, as with one spin in four, lies closer to parallel spins, at +9.9 meV per Eu with the full k-points, but isn't counted as the best other state. The list leaves out further states, from +22 up.", "Band gap (rev-vdW-DF2): none, as the valence and conduction bands overlap, by at least 0.28 eV. The density of states at the Fermi level, averaged over about 0.1 eV, is 0.42 per eV per atom. Its spin polarisation is 82%, in favour of the majority spin. It isn't a half-metal: the minority spin has a gap of 1.45 eV, but the Fermi level lies 0.15 eV above it. But rev-vdW-DF2 puts europium's filled 4f states too high, which often closes a gap, and makes what is said of the two spins unreliable. The electrons here nearly fill whole bands, so the real crystal may well be a semiconductor."], "on_the_method": {"caveats": ["The density of states at the Fermi level, averaged over about 0.1 eV, is 0.42 per eV per atom. Its spin polarisation is 82%, in favour of the majority spin. It isn't a half-metal: the minority spin has a gap of 1.45 eV, but the Fermi level lies 0.15 eV above it. But rev-vdW-DF2 puts europium's filled 4f states too high, which often closes a gap, and makes what is said of the two spins unreliable."]}}, "run_times": {"this_calculation": ["VASP, rev-vdW-DF2 single point, 9 runs (spin-polarised): from 17 s (2 atoms, 4×4×4 k-mesh, light settings) to 5.9 min (8 atoms, 432 k-points) on 16 vCPUs, summing to 16 min.", "The learned potential PET-OMat, finite-difference Hessian to precondition DFT's relaxation, 3 runs: from 7 s (2 atoms) to 9 s (4 atoms) on 4 vCPUs (AMD EPYC), summing to 25 s.", "VASP, rev-vdW-DF2 relaxation, 3 runs (spin-polarised, 3 steps): from 1.7 min (2 atoms, 9×9×9 k-mesh) to 7.5 min (4 atoms, 864 k-points) on 16 vCPUs, summing to 12 min.", "VASP, rev-vdW-DF2 single point with band energies (2 atoms, 12×12×12 k-mesh, bands at 77 k-points, spin-polarised): 61 s on 16 vCPUs (AMD EPYC).", "Together these used 7.9 vCPU-hours."]}}